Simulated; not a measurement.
{"property": "adsorption energy", "adsorbate": "RuCp2", "adsorbate_name": "bis(cyclopentadienyl)ruthenium", "adsorbate_formula": "C10H10Ru", "surface": "bare C54-TiSi₂(001)", "series": ["Adsorption of the compounds MCp2 on bare C54-TiSi₂(001), changing the central atom M", "Adsorption of RuCp2 on bare silicides and aluminides, changing the compound"], "definition": "The energy of the slab with one adsorbate, less those of the relaxed clean slab and the free adsorbate, so that a negative one means binding. It has no zero-point, thermal or spin–orbit term.", "method": "Plane-wave PAW DFT, with a dipole correction and Gaussian smearing of 0.2 eV, extrapolated to none. r²SCAN+rVV10 relaxed the slabs at a cutoff of 570 eV with a shifted 2×2 mesh, and their energies are single points with a Γ-centred 3×3 mesh. rev-vdW-DF2, vdW-DF2 and optB88-vdW each relaxed the lowest structure and its references again, with no search of its own (so a looser form may be lower in it) and with the slab scaled to its own lattice, at 510 eV (570 for vdW-DF2 and optB88-vdW). The free adsorbate is in a box, at Γ with 0.01 eV of smearing, relaxed from a conformer that the learned potential OrbMol chose. The DFT code's cutoffs are the middle of a smooth edge, and its single points have its search for lower electronic states. The slab's runs have no spin, and that with the adsorbate was tested for a magnetic state.", "slab": "The slab was cut from the bulk crystal, with 4 atomic layers. The lowest 2 are held at the bulk's places. Its cell has 32 Ti and 64 Si, and one adsorbate on one side, which is 0.64 per nm².", "search": "The learned potential PET-MAD with D3 and another learned potential proposed poses from 240 starts and 48 further moves. DFT took a few steps in 14 trials, and went on to relax 4. The search was for the whole molecule, and didn't look for its reactions, whose products may lie much lower. A further search with PET-MAD, from 80 more starts, let the molecule's ligands slip on its metal, and DFT's trials include its best whole poses. Starts were put in contact, so a barrier may lie between the gas and a structure here.", "known_errors": "This sort of face wasn't checked against measurements. On others r²SCAN+rVV10 mostly bound small adsorbates too strongly, with mean errors of 23% for atoms, radicals and CO on bare metals, 31% for other molecules there and 41% on bare conducting compounds. Against the RPA on its own structures, on Cu, Ru, Mo and TiN, r²SCAN+rVV10 bound molecules more strongly by 0.42 eV on average (44%, in 38 cases), and atoms and radicals by 0.45 eV (12%, in 17). rev-vdW-DF2 did so by 21% and 13%. In 70 random cases, two searches that were at least as thorough as this one differed by over 0.05 eV in five (by up to 1.2 eV, or about 50%), and in a sixth only one of them found a minimum with the molecule whole. So a lower structure is missed in a few per cent or more. In 25 cases, 1.3 to 2 times the area moved the energy by 0.02 eV on average (1%), and 0.19 at most. On ten metallic faces two more held layers moved CO's and O's energies by 0.06 eV on average (2%), and by 0.13 at most.", "notes": ["A ligand has slipped or loosened, so that 4 of the molecule's 10 Ru–C bonds are still near a normal length.", "This four-layer slab takes a slight (2×1) distortion, which is calculated and not a measured one.", "The energies here count from a higher, metastable form."], "doubts": ["Some of these results are doubtful; see the notes after them."], "adsorption_energy_eV": {"r²SCAN+rVV10": -2.59, "rev-vdW-DF2": -2.52, "vdW-DF2": null, "optB88-vdW": -2.7}, "why_null": {"vdW-DF2": "The slab doesn't keep its form in that functional, where atoms of the clean one moved by up to 1.0 Å."}, "agreement": "The 3 functionals agree on the sign. They span 0.18 eV, or 7% of r²SCAN+rVV10's value.", "in_r²SCAN+rVV10": {"geometry": {"about": "A bond here is a distance within 0.4 Å of the sum of two covalent radii, or 0.3 Å with H.", "binding": "Its Ru is bonded to 2 Si and 2 Ti of the surface; 2 of its C are each bonded to 1 Ti of the surface; 1 of its C is bonded to 1 Si of the surface. Within the adsorbate 6 Ru–C bonds opened. Within the slab 1 Si–Si bond opened and 1 Si–Si bond formed.", "bonds_to_the_surface": {"adsorbate Ru (which had bonds to 10 C) to surface Ti": {"ang": [2.65, 3.01], "bond_index_ICOBI": [0.54, 0.32]}, "adsorbate Ru (which had bonds to 10 C) to surface Si": {"ang": [2.27, 2.29], "bond_index_ICOBI": [0.73, 0.73]}, "adsorbate C (which had bonds to 2 C, 1 H and 1 Ru) to surface Ti": {"ang": [2.36, 2.37], "bond_index_ICOBI": [0.32, 0.26]}, "adsorbate C (which had bonds to 2 C, 1 H and 1 Ru) to surface Si": {"ang": [1.97], "bond_index_ICOBI": [0.73]}}, "height_of_its_lowest_Ru_over_the_outermost_Si_and_Ti_ang": 1.7, "its_most_changed_bonds_free_and_adsorbed_ang": {"Ru–C": [[2.177, 3.949], [2.178, 3.508], [2.177, 3.484], [2.177, 3.406]], "C–C": [[1.429, 1.532], [1.429, 1.355], [1.429, 1.485], [1.429, 1.39]], "C–H": [[1.079, 1.105], [1.079, 1.104], [1.079, 1.084], [1.079, 1.084]]}, "largest_move_in_the_slab_but_for_H_ang": {"Si": 0.42}, "shortest_distance_to_its_periodic_images_ang": 3.88}, "parts_of_the_energy_eV": {"straining_the_slab": 0.63, "straining_the_adsorbate": 8.46, "between_its_periodic_images_without_the_slab": -0.01, "joining_the_two_in_those_shapes": -11.67}, "rVV10's_term_within_the_whole_eV": -0.8, "bader_charges_e": {"net_on_the_adsorbate's_atoms": -2.27, "at_its_closest_bonds_before_and_after": {"adsorbate Ru (which had bonds to 10 C)": [0.67, -0.66], "surface Ti": [1.23, 1.35], "adsorbate C (which had bonds to 2 C, 1 H and 1 Ru)": [-0.11, -0.27], "surface Si": [-0.66, -0.01]}}, "dipole_of_the_free_adsorbate_debye": 0.0, "work_function_clean_and_covered_eV": [3.84, 3.75], "d_band_centre_of_the_clean_site_from_the_fermi_level_eV": {"Ti": 0.96}, "other_relaxed_structures": [{"binding": "Its Ru is bonded to 2 Si and 2 Ti of the surface; 2 of its H are each bonded to 1 Ti of the surface; 2 of its C are each bonded to 1 Ti of the surface. Within the adsorbate 4 Ru–C bonds opened.", "closest_bonds": ["adsorbate Ru (which had bonds to 10 C) to surface Ti, 2.82 Å", "adsorbate Ru (which had bonds to 10 C) to surface Si, 2.34 Å"], "energy_from_the_same_zero_eV": -2.24}, {"binding": "1 of its C is bonded to 1 Ti of the surface.", "closest_bonds": ["adsorbate C (which had bonds to 2 C, 1 H and 1 Ru) to surface Ti, 2.61 Å"], "energy_from_the_same_zero_eV": -0.79}], "structure": {"about": "In Å, from the slab's nearest atom, with z along the outward normal.", "cell_ang": [[12.547, 0.0, 0.0], [-1.763, 12.492, 0.0], [0.0, 0.0, 27.0]], "adsorbate": ["Ru 3.37 0.78 1.50", "C 1.46 -0.11 3.62", "C 0.37 -0.38 2.86", "C 0.16 0.68 1.84", "C 1.37 1.60 2.04", "C 2.09 1.14 3.21", "H 1.82 -0.72 4.44", "H -0.27 -1.25 2.95", "H -0.77 1.25 2.04", "H 1.21 2.68 1.92", "H 2.56 1.81 3.92", "C 6.13 -1.08 2.25", "C 4.91 -0.54 2.78", "C 5.19 0.79 3.22", "C 6.55 1.07 2.96", "C 7.13 -0.05 2.39", "H 6.35 -2.14 2.23", "H 4.08 -1.16 3.10", "H 4.56 1.40 3.86", "H 7.05 2.01 3.17", "H 8.18 -0.19 2.19"], "nearest_atoms_of_the_slab": ["Si 0.00 0.00 0.00", "Ti 1.94 2.23 -0.17", "Si 2.56 -0.52 -0.18", "Si 4.68 1.74 -0.12", "Ti 5.41 -0.87 0.01", "Si 6.34 -3.63 -0.16", "Si -1.01 2.91 -0.29", "Si 8.20 -1.64 -0.29", "Si 1.04 4.71 -0.22", "Si 7.17 1.48 -0.24", "Ti -2.74 0.72 -0.32", "Si -1.81 -1.72 -0.19", "Ti 0.84 -2.48 -0.29", "Si 3.59 4.48 -0.25", "Si 3.68 -2.99 -0.21"]}}, "as_the_other_functionals_relaxed_it": {"rev-vdW-DF2": {"lattice_longer_by_percent": 0.6, "binding": "Its Ru is bonded to 2 Si and 2 Ti of the surface; 2 of its C are each bonded to 1 Ti of the surface; 1 of its C is bonded to 1 Si of the surface. Within the adsorbate 6 Ru–C bonds opened. Within the slab 1 Si–Si bond opened.", "bond_from_its_Ru_to_Ti_ang": 2.65}, "optB88-vdW": {"lattice_longer_by_percent": 1.0, "binding": "Its Ru is bonded to 2 Si and 2 Ti of the surface; 2 of its C are each bonded to 1 Ti of the surface; 1 of its C is bonded to 1 Si of the surface. Within the adsorbate 6 Ru–C bonds opened. Within the slab 2 Si–Si bonds opened and 2 Si–Si bonds formed.", "bond_from_its_Ru_to_Ti_ang": 2.65}}, "orbital_levels_from_the_vacuum_eV": {"about": "An empty level within 1.2 eV of the vacuum is left out.", "r²SCAN+rVV10": {"free_adsorbate": {"highest_filled": -4.82}}}, "notes_on_the_results": {"doubts": ["It counts as whole, but has 6 Ru–C bonds stretched by over 18%, and so has gone part of the way to a reaction."]}, "runs_below": "They are those on the slab with its adsorbate, and any that ran out of memory. The references' had like inputs, and are left out with their warnings. The first steps were stopped after six on purpose, which the DFT code can call a failure.", "run_times": ["relaxations with a learned potential, and not DFT (117 atoms): 45 s on one shared H100.", "search for poses with the learned potential PET-MAD-S 1.6.0 and D3, 2 runs (117 atoms): 1,598 to 1,851 s each on 16 vCPUs (AMD EPYC).", "r²SCAN+rVV10 first steps from several poses in the DFT code, 4 runs (117 atoms): 690 to 1,156 s each on 8 vCPUs (AMD EPYC, Intel Xeon).", "r²SCAN+rVV10 relaxation, 4 runs (117 atoms): 738 to 1,536 s each on 8 vCPUs (AMD EPYC).", "r²SCAN+rVV10 single point (117 atoms): 1,125 s on 32 vCPUs (Intel Xeon).", "r²SCAN+rVV10 single point, 2 runs (117 atoms): 264 to 270 s each on 16 vCPUs (AMD EPYC).", "rev-vdW-DF2 relaxation (117 atoms): 619 s on 8 vCPUs (AMD EPYC).", "rev-vdW-DF2 single point (117 atoms): 89 s on 16 vCPUs (AMD EPYC).", "vdW-DF2 relaxation (117 atoms): 876 s on 8 vCPUs (AMD EPYC).", "vdW-DF2 single point (117 atoms): 115 s on 16 vCPUs (AMD EPYC).", "optB88-vdW relaxation (117 atoms): 937 s on 8 vCPUs (AMD EPYC).", "optB88-vdW single point (117 atoms): 110 s on 16 vCPUs (AMD EPYC)."]}